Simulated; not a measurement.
{"formula": "CdZn4Te4S", "space_group": "Imm2", "property": "spontaneous polarisation and its reversal", "method": {"name": "r²SCAN+rVV10, with a search for a non-polar structure from which the Berry phase could be followed, at 0 K", "program": "The DFT code, with our own scripts for that search", "known_error": "The error of these figures isn't known, since our tests against measurement counted no such run."}, "notes": ["Of five far references that were found, DFT was given only the two that a learned potential, PET-OMat, chose after relaxing each itself. No value here is the potential's.", "References were sought only in the crystal's primitive cell. An antipolar order that needs a larger cell wasn't tried, and could lie far lower, even below the crystal.", "The search can miss a real ferroelectric, as in our tests it did NaNO₂, which reverses by turning its groups.", "The values leave out spin–orbit coupling.", "The remaining notes are on the crystal's structure and ground state.", "The gap in r²SCAN+rVV10 is typically 20 to 30% too narrow, by our tests.", "With spin–orbit coupling a gap in r²SCAN+rVV10 is usually too narrow, so it needn't be nearer the real one than the gap without."], "caution": "Some of these results are doubtful; see the notes after them.", "values": {"spontaneous_polarisation_μC_per_cm2": null, "switching_barrier_upper_bound_meV_per_atom": null, "polar_well_depth_upper_bound_meV_per_atom": null, "ideal_switching_field_upper_bound_MV_per_cm": null}, "structure": {"cell": {"a": 4.276, "b": 21.19, "c": 6.039}, "sites": [["Cd", "2a", 0, 0, 0], ["Zn", "4d", 0, 0.2031, 0.0543], ["Zn", "4d", 0, 0.4078, 0.0528], ["Te", "4d", 0, 0.1009, 0.3018], ["Te", "4d", 0, 0.3045, 0.3023], ["S", "2b", 0, 0.5, 0.2638]], "relaxed_in": "r²SCAN+rVV10", "starting_structure": "a calculated one, made by putting other elements into a structure from the Materials Project or the Crystallography Open Database and relaxing it with the learned potential PET-OMat"}, "ground_state": {"method": "r²SCAN+rVV10", "program": "dft", "energy_above_hull_meV_per_atom": 28, "magnetic_order": "none"}, "notes_on_the_results": {"notes": ["This run failed a check, so its figures are only in these notes, as calculated, and aren't given as values. The non-polar structure that was found is so distant that, without a firm path to it, it says little of the polar well.", "No polarisation or barrier is given. The reference is a non-polar structure halfway to the reversed crystal, but it has no gap, or one under 0.15 eV, in r²SCAN+rVV10 (whose gaps are usually too narrow). Each atom is taken straight to a nearby place of its kind in the reversed copy, so routes on which a group turns far, and most on which layers slide, aren't tried.", "Relaxed with its symmetry held, the reference has space group P-1, and came out 407 meV per atom above the crystal.", "With its own axes and origin, it has a = 4.942 Å, b = 5.206 Å, c = 10.64 Å, alpha = 79.57°, beta = 79.21° and gamma = 88.48°, with Cd at 1a (0, 0, 0), Zn at 1e (0.5, 0.5, 0), Zn at 1g (0, 0.5, 0.5), Zn at 2i (0.1976, 0.9056, 0.6147), Te at 2i (0.1405, 0.5774, 0.8276), Te at 2i (0.3091, 0.8478, 0.3629) and S at 1d (0.5, 0, 0).", "The reference lies so high that it says little of how firmly the crystal is polar, and no depth is given for the polar well.", "The search found only far references, which take a large shear, or a shift of over 1.2 Å for some atom or 0.56 Å as a root mean square. A real crystal may well not switch by so long a route."]}, "run_times": {"this_property": ["The learned potential PET-OMat, screening of polarisation-switching paths (10 atoms, 5 paths): 19 s on 4 vCPUs (AMD EPYC).", "r²SCAN+rVV10 relaxation, 5 runs (10 atoms): from 27 s (280 k-points, 5 steps) to 40 s (144 k-points, 10 steps) on 16 vCPUs (AMD EPYC), summing to 2.7 min.", "r²SCAN+rVV10 single point (10 atoms, 360 k-points): 33 s on 16 vCPUs (Intel Xeon).", "Together these used 53 vCPU-minutes."]}}